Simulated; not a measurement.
{"formula": "PON", "space_group": "Cc", "property": "band gap under pressure", "method": {"name": "r²SCAN, from cells of slightly less and more volume with the shape and atoms relaxed, at 0 K", "program": "dft", "known_error": "In our tests of r²SCAN on nine mostly stiff crystals without moments, the gap's dE/d ln V was on average 1.0 eV from the measured one and its dE/dP 7 meV per GPa, though a soft crystal's error per GPa can be many times that."}, "notes": ["The remaining notes are on the crystal's structure and ground state.", "The gap in r²SCAN is typically 20 to 30% too narrow, by our tests."], "caution": "Some of these results are doubtful; see the notes after them.", "structure": {"cell": {"a": 6.555, "b": 6.573, "c": 4.619, "beta": 130.81}, "sites": [["P", "4a", 0, 0.1399, 0], ["O", "4a", 0.0717, 0.0609, 0.7476], ["N", "4a", 0.1921, 0.3201, 0.2515]], "relaxed_in": "r²SCAN", "starting_structure": "a calculated one from the Alexandria database"}, "values": {"gap_slope_with_pressure_meV_per_GPa": null, "gap_slope_with_log_volume_eV": null, "least_direct_gap_slope_with_log_volume_eV": null, "hydrostatic_bulk_modulus_GPa": 54.7}, "measured": ["Measured on PON (cristobalite-type, I-42d): bulk modulus 59.8 GPa (single crystal, 298 K, fourth-order Birch-Murnaghan fit to 55 GPa, single-crystal X-ray diffraction).", "Measured on PON (cristobalite-type, I-42d): bulk modulus 80 GPa (298 K, rough Birch-Murnaghan fit to all P-V data, including above the 12-20 GPa transition, synchrotron X-ray diffraction compression)."], "ground_state": {"method": "r²SCAN", "program": "dft", "energy_above_hull_meV_per_atom": 0, "band_gap_eV": 5.77, "magnetic_order": "none"}, "notes_on_the_results": {"notes": ["With 2% less and more volume (steps of 0.02 in ln V), and the shape and atoms relaxed, the pressure changes by +1.11 and −1.07 GPa, which is a bulk modulus of 54.7 GPa. Each 1% of volume changes a by 0.47%, b by 0.44% and c by 0.25%, and the angles too.", "The r²SCAN gap changes by +9 meV when squeezed and by −18 meV when stretched. Those make no single slope. The squeezed side alone gives a dE/d ln V of −0.43 eV and the stretched side −0.91, and neither counts as a result.", "The least direct gap changes by +59 meV when squeezed and by −72 meV when stretched. Those make no single slope. The squeezed side alone gives a dE/d ln V of −2.97 eV and the stretched side −3.58, and neither counts as a result."]}, "run_times": {"this_property": ["r²SCAN relaxation in a fixed cell, 7 runs (6 atoms, 8×8×8 k-mesh): from 8 s (2 steps) to 15 s (6 steps) on 16 vCPUs, summing to 80 s.", "r²SCAN single point with band energies, 3 runs (6 atoms, 5×5×5 k-mesh, bands at 96 k-points): 13 s each on 4 vCPUs (Intel Xeon), summing to 39 s.", "Together these used 24 vCPU-minutes."]}}